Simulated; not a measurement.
{"formula": "Ce2Rh3Ge5", "space_group": "Ibam", "property": "plasma frequency and Fermi velocity", "method": {"name": "r²SCAN", "program": "The DFT code and BoltzTraP2 26.3.1", "known_error": "In our tests on 28 metals, its plasma frequencies missed the measured ones by 13% in the median and were mostly too high, most of all in the magnets Fe and FeSn, at 1.7 and 2.6 times the measured."}, "notes": ["BoltzTraP2 interpolated the bands from 5067 irreducible k-points. The sums over the Fermi surface are at 300 K, without spin–orbit coupling. The plasma frequency is Drude's, unscreened. All electrons are taken to have one mean free path λ, which isn't calculated. Correlations that make electrons heavier are left out.", "These are the figures of the magnetic order that is given, and can change much with that order.", "Where Ce's 4f states lie at the Fermi level, their correlation can make the real velocity and plasma frequency far lower.", "The remaining notes are on the crystal's structure and ground state.", "r²SCAN leaves the 4f electron of trivalent Ce at the Fermi level, which can make an insulator a metal. A partly filled 4f shell has several states in r²SCAN, and a calculation can end in one that is up to 0.1 eV per atom above the lowest.", "r²SCAN can give a metal moments that are too large, or that the real one lacks, and can choose the wrong order."], "caution": "The crystal's structure or ground state is in some doubt; see the notes after the results.", "structure": {"cell": {"a": 10.117, "b": 12.013, "c": 6.058}, "sites": [["Ce", "8j", 0.231, 0.3671, 0], ["Rh", "4a", 0, 0, 0.25], ["Rh", "8j", 0.1077, 0.6409, 0], ["Ge", "4b", 0.5, 0, 0.25], ["Ge", "8g", 0, 0.2235, 0.25], ["Ge", "8j", 0.158, 0.1002, 0]], "relaxed_in": "r²SCAN", "starting_structure": "a calculated one from the Materials Project"}, "values": {"plasma_frequency_eV": 1.84, "rms_fermi_velocity_1e5_m_per_s": 1.87, "resistivity_times_mean_free_path_1e-16_ohm_m2": 30.8, "lowest_plasma_frequency_eV": 1.52, "highest_plasma_frequency_eV": 2.1, "resistivity_times_mean_free_path_along_best_axis_1e-16_ohm_m2": 27.0, "resistivity_times_mean_free_path_along_worst_axis_1e-16_ohm_m2": 42.2, "spin_polarisation_of_current_percent": 2}, "ground_state": {"method": "r²SCAN", "program": "dft", "energy_above_hull_meV_per_atom": 0, "magnetic_order": "ferrimagnetic", "kind_of_order_is_decided_in_this_method": false}, "notes_on_the_results": {"notes": ["The plasma frequency is 2.10 eV along c, 1.85 along b and 1.52 along a, with a root mean square of 1.84.", "The resistivity times λ is 27.0 × 10⁻¹⁶ Ω m² along b, 27.3 along c and 42.2 along a, with a harmonic mean of 30.8.", "The mean plasma frequency is 1.31 eV for the majority spin and 1.29 eV for the minority spin, which add in squares. In these sums the two spins have 0.36 and 0.32 states per eV and atom, with root-mean-square velocities of 1.84 and 1.90 × 10⁵ m/s. With one relaxation time, the current's spin polarisation is 2%, in favour of the majority spin.", "The remaining notes are on the crystal's structure and ground state.", "The magnetic order is undecided, since the lowest states are too close to rank with confidence."]}, "run_times": {"this_property": ["r²SCAN single point with band energies, 26 runs (20 atoms, 256 k-points, spin-polarised): from 99 s (bands at 51 k-points) to 5.5 min (bands at 422 k-points) on 16 vCPUs (AMD EPYC), summing to 2.0 h.", "BoltzTraP2, band interpolation and Boltzmann transport, 5 runs (20 atoms): from 5 s (18 bands, 51 irreducible k-points) to 22 s (19 bands, 1,718 irreducible k-points) on 4 vCPUs (AMD EPYC), summing to 45 s.", "BoltzTraP2, band interpolation and Boltzmann transport (20 atoms, 19 bands, 5,067 irreducible k-points): 90 s on 32 vCPUs (Intel Xeon).", "Together these used 32 vCPU-hours."]}}